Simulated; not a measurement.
{"formula": "C12H16NiO2S8", "space_group": "P-1", "property": "Bader charges", "method": {"name": "r²SCAN+rVV10, with Bader's analysis of the density", "program": "our DFT code", "known_error": "In our tests on over 100 crystals, our DFT code's and VASP's mean charges of an element differed by 0.01 e in the median, and by about 0.3 e at most, in perchlorates, where our DFT code's match a calculation with all the electrons."}, "notes": ["Sites are numbered by element in the order of the structure's list, and are given only where an element's atoms differ by 0.05 e or more.", "A Bader charge is not an oxidation state: in a salt it's usually smaller, and in an alloy it also counts how the atoms share the space.", "Our own script averages the atoms' charges, and gives any maximum of the density on a bond between two like atoms of a non-metal or metalloid to those atoms."], "caution": "The crystal's structure or ground state is in some doubt; see the notes after the results.", "values": {"mean_charges_e": {"Ni": 0.57, "H": 0.05, "C": 0.04, "O": -1.13, "S": 0.05}, "charges_of_unlike_sites_e": {"H1": 0.03, "H2": 0.07, "H3": 0.07, "H4": 0.08, "H5": 0.03, "H6": 0.04, "H7": 0.06, "H8": 0.03, "C1": -0.32, "C2": -0.32, "C3": -0.09, "C4": 0.53, "C5": -0.09, "C6": 0.53, "S1": -0.01, "S2": 0.12, "S3": -0.01, "S4": 0.1}, "mean_basin_volumes_Å3": {"Ni": 14.3, "H": 6.5, "C": 8.7, "O": 12.0, "S": 25.8}}, "structure": {"cell": {"a": 7.586, "b": 7.965, "c": 8.769, "alpha": 97.57, "beta": 113.76, "gamma": 99.7}, "sites": [["Ni", "1a", 0, 0, 0], ["H", "2i", 0.2033, 0.206, 0.5185], ["H", "2i", 0.2399, 0.9162, 0.5548], ["H", "2i", 0.253, 0.7587, 0.6816], ["H", "2i", 0.3419, 0.4013, 0.802], ["H", "2i", 0.3659, 0.3973, 0.5258], ["H", "2i", 0.4108, 0.083, 0.2844], ["H", "2i", 0.43, 0.2102, 0.8223], ["H", "2i", 0.4613, 0.3131, 0.3494], ["C", "2i", 0.0959, 0.735, 0.2249], ["C", "2i", 0.1752, 0.6942, 0.1105], ["C", "2i", 0.2799, 0.7931, 0.5749], ["C", "2i", 0.3603, 0.2791, 0.5769], ["C", "2i", 0.4339, 0.3259, 0.7684], ["C", "2i", 0.4949, 0.8038, 0.6102], ["O", "2i", 0.4784, 0.1772, 0.5378], ["S", "2i", 0.0202, 0.0984, 0.7931], ["S", "2i", 0.1079, 0.6228, 0.3868], ["S", "2i", 0.1456, 0.8079, 0.9543], ["S", "2i", 0.313, 0.5358, 0.1198]], "relaxed_in": "r²SCAN+rVV10", "starting_structure": "a measured one from the Crystallography Open Database"}, "ground_state": {"method": "r²SCAN+rVV10", "program": "our DFT code", "energy_above_hull_meV_per_atom": 202, "magnetic_order": "none"}, "notes_on_the_results": {"notes": ["The basins leave out 3% of the cell, where the density is under 0.001 electrons per bohr³.", "The remaining notes are on the crystal's structure and ground state.", "In our tests on crystals of molecules, so narrow a gap in r²SCAN+rVV10 was typically 40 to 50% narrower than HSE06's."]}, "run_times": {"this_property": ["Our DFT code, r²SCAN+rVV10 single point with Bader charges (39 atoms, 100 k-points): 39 s on 16 vCPUs (AMD EPYC)."]}}